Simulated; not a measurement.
{"formula": "MgPd2In", "space_group": "P4/mmm", "property": "optical response and colour of a metal", "method": {"name": "r²SCAN", "program": "dft", "known_error": "In our tests on 21 metals, its reflectance near 633 nm missed the measured one by 4 percentage points in the median, but by 19 to 28 in copper, TiN and AuAl₂, and in an earlier test by 38 in VN."}, "notes": ["The spectrum is that of independent particles, without local fields or spin–orbit coupling. The free electrons' damping isn't calculated, but taken as 0.1 eV. The transitions between bands are smeared by 0.1 eV, and their lifetimes, which would smooth peaks and dips, are left out.", "A reflectance is a flat surface's at normal incidence, and the colour is that of its mirror reflection in daylight. They and ε are means over polarisations. The film is free-standing and has that mean ε, and the sunlight is AM1.5G. The sphere is far smaller than the wavelength, and a value for a range is a mean over photon energy.", "The lowest plasmon is taken as the first energy at which ε₁ rises through zero with an ε₂ under 2, or under 5 if that zero is sharp. The strongest peak of energy loss can lie far higher. Over 8 eV ε₁ often grazes zero, so the plasmon can be many eV wide, and another zero could have counted. Its energy hasn't been tested against measurement."], "values": {"unscreened_plasma_energy_of_free_electrons_eV": 7.43, "polarisation_of_plasmon_and_onset": "none, as they are those of the mean ε", "lowest_plasmon_eV": 11.82, "interband_onset_eV": null, "reflectance_percent": {"450 nm": 39, "550 nm": 54, "633 nm": 76, "650 nm": 79}, "permittivity_at_633_nm": {"ε1": -8.1, "ε2": 4.1}, "interband_ε2": {"0.5 eV": 46, "0.75 eV": 22, "1 eV": 8.6, "1.25 eV": 4.5, "1.5 eV": 2.8, "2 eV": 3.5, "3 eV": 6.9, "5 eV": 5.6}, "plasmonic_quality_−ε1/ε2_at_633_nm": 2.0, "colour_CIELAB": {"L*": 79, "a*": 12, "b*": 19, "C*": 23}, "sunlight_absorbed_by_an_opaque_piece_percent": 25, "daylight_through_a_10_nm_film_percent": 58, "width_of_hyperbolic_range_eV": 0.0, "absorption_of_a_small_sphere_in_water_um2_per_um3": {"400 to 700 nm": 36, "700 to 1350 nm": 1.8}, "mean_interband_ε2_from_800_to_2500_nm": 15}, "structure": {"cell": {"a": 4.503, "c": 3.277}, "sites": [["Mg", "1a", 0, 0, 0], ["Pd", "2e", 0, 0.5, 0.5], ["In", "1c", 0.5, 0.5, 0]], "relaxed_in": "r²SCAN", "starting_structure": "a calculated one from the Open Quantum Materials Database"}, "ground_state": {"method": "r²SCAN", "program": "dft", "energy_above_hull_meV_per_atom": 12, "magnetic_order": "none"}, "notes_on_the_results": {"notes": ["The free electrons' plasma energy is 7.43 eV (7.4 across c and 7.5 along c). The mean ε₁ first rises through zero at 2.95 eV, but with an ε₂ of 7.0 that is too damped to count as a plasmon. The lowest zero that is sharp, or has little loss, is the plasmon at 11.82 eV.", "Up to 8 eV, the mean ε₂ of the transitions between bands has a local peak of 7.7 at 3.4 eV. It is already over 1 at 0.3 eV, the lowest energy that is looked at, so no onset is given. A clear window, in which it stays under 1 just above the plasmon, is looked for only where the plasmon lies under 5 eV.", "Between 0.5 and 5 eV, a small sphere of it in water absorbs with its most prominent peak at 2.27 eV, where its cross-section for each volume is 52 μm² per μm³ and ε is −3.3 + 4.6i for the polarisation that absorbs most. By 5 eV that cross-section has risen further, to 80. The sphere's plasmon needs ε₁ near −3.5 and a small ε₂.", "From 6.40 eV to 7.86 eV, ε₁ is negative for one polarisation and positive for another, and that is the widest of several such stretches. But to count as hyperbolic it has to be larger in size than ε₂ in both, and no such range is 0.05 eV wide. Within that stretch it comes nearest at 7.14 eV, where ε is 0.22 + 3.5i across c and −0.22 + 3.5i along c.", "The remaining notes are on the crystal's structure and ground state.", "The crystal lies 12 meV per atom above another structure of this formula, one from the Materials Project in space group Fm-3m."]}, "run_times": {"this_property": ["r²SCAN single point with independent-particle optics (4 atoms, 882 k-points, 441-point k-mesh for the optics, 62 bands, k·p interpolation between the k-points): 70 s on 4 vCPUs (Intel Xeon)."]}}